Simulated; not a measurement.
{"material": "Ag(001) on TaN-ended Ta₂N(11−21) (ε-Fe₂N structure)", "family": "metal films on conducting carbides and nitrides", "design": {"metal": "Ag(001)", "substrate": "Ta2N(11-21):TaN"}, "interface": "Ag(001) on TaN-ended Ta₂N(11−21) (ε-Fe₂N structure)", "metal_structure": "fcc", "model": "A clean film on a clean face, at 0 K. It is strained to a common cell with at least six of its atoms to a layer, and never to a smaller one or a multiple of that, even where the two lattices match, so it usually meets the face at many different sites. The work of adhesion is the work to part them, or twice the metal's surface energy if that is less. The contact angle follows from it by the Young–Dupré equation.", "method": "r²SCAN+rVV10 with PAW at 450 eV, in the DFT code. The learned potential PET-MAD searched for the face's reconstruction and the film's placing, and DFT relaxed the lowest that it found, with the ceramic's lower half held and the film's outer layers rigid. There is no dipole correction. Each material's crystal and surface energy, and an insulator's band edges, were calculated once beforehand, and aren't among this design's timed runs.", "check_against_measurements": {"summary": "The work of adhesion was compared with published wetting, mostly read at second hand (Samsonov 1980, Xiao 1996, Nicholas 1998, Frage 2002, and others). Nearly all is of liquid drops, whose works were divided by 0.78, the median ratio of the liquids' measured tensions to the calculated surface energies. Only six pairs on these crystals were scored, too few for a verdict. Changes between Ag, Cu, Co and Ni on TiN were 0.89 J/m² off, against 1.68 for predicting none. The one change of substrate was 2.7 J/m² off, against a single doubtful angle for Co on ZrN, so the least change is supported only for a change of metal. On TiN and TiC, Ag, Cu, Co and Sn came out 0.5 to 1.2 J/m² too high. Pairs that reacted in the laboratory or were disputed were left out, though some are allowed here, such as Co on TiC. The angle was not scored, and the height is unchecked. Those six are all on the rock salt structure. Two that were found later, Cu on Mo₂C and Ag on Ti₂SnC, were missed by 0.1 and 0.2 J/m². The second was calculated to wet fully, so its value is just twice silver's surface energy. The other structures are unchecked, as are films of Sb, Bi and compounds.", "properties": {"work of adhesion": {"bar": "missed, with an error in a change of 1.30 J/m² where at most 0.45 was allowed, on 4 independent changes where 8 were needed", "least_change_taken_as_resolved": "1.5 J/m²"}}}, "warnings": ["This face's ending names its highest atoms, or an ionic crystal's highest cation, which needn't make up its whole outer plane."], "work_of_adhesion_J_per_m2": 2.59, "work_to_part_J_per_m2": 2.71, "work_to_part_before_sides_relax_J_per_m2": 3.02, "work_to_part_by_PET_MAD_J_per_m2": 2.4, "given_back_as_sides_relax_J_per_m2": {"film": 0.12, "ceramic": 0.18}, "contact_angle_degrees": 0, "metal_surface_energy_J_per_m2": 1.29, "ceramic_surface_energy_mean_of_both_faces_J_per_m2": 2.89, "first_layer_above_highest_ceramic_atom_angstrom": 2.15, "first_layer_to_nearest_ceramic_atom": {"Ag–Ta": {"least_angstrom": 2.8, "mean_angstrom": 2.9, "film_atoms": 12, "film_atoms_near_the_least": 12, "near_means_within_angstrom": 0.35}, "Ag–N": {"least_angstrom": 2.49, "mean_angstrom": 3.21, "film_atoms": 12, "film_atoms_near_the_least": 4, "near_means_within_angstrom": 0.35}}, "in_the_top_angstrom_of_a_cell_of_the_bare_face": "2 N and 6 Ta", "area_angstrom2": 102.1, "film_principal_strains": [0.0576, -0.0312], "angle_as_laid_between_film_shortest_in_plane_bond_and_face_shortest_repeat_degrees": 39.3, "k_mesh": [3, 2, 1], "crystals": ["Ta₂N is indexed in P-31m, with a = 5.279 Å, c = 4.921 Å, as DFT relaxed it. It started from the Materials Project's entry mp-1079438, which PET-MAD relaxed first."], "structure_relaxed_by_PET_MAD": {"cell_angstrom": [[5.792, 7.075, 0.0], [-8.641, 7.075, 0.0], [0.0, 0.0, 27.478]], "elements": ["Ta", "Ta", "Ta", "Ta", "Ta", "Ta", "N", "N", "Ta", "Ta", "Ta", "Ta", "Ta", "Ta", "N", "N", "N", "N", "Ta", "Ta", "Ta", "Ta", "Ta", "Ta", "N", "N", "Ta", "Ta", "Ta", "Ta", "Ta", "Ta", "N", "N", "N", "N", "Ta", "Ta", "Ta", "Ta", "Ta", "Ta", "N", "N", "Ta", "Ta", "Ta", "Ta", "Ta", "Ta", "N", "N", "N", "N", "Ta", "Ta", "Ta", "Ta", "Ta", "Ta", "N", "N", "Ta", "Ta", "Ta", "Ta", "Ta", "Ta", "N", "N", "N", "N", "Ag", "Ag", "Ag", "Ag", "Ag", "Ag", "Ag", "Ag", "Ag", "Ag", "Ag", "Ag", "Ag", "Ag", "Ag", "Ag", "Ag", "Ag", "Ag", "Ag", "Ag", "Ag", "Ag", "Ag", "Ag", "Ag", "Ag", "Ag", "Ag", "Ag", "Ag", "Ag", "Ag", "Ag", "Ag", "Ag", "Ag", "Ag", "Ag", "Ag", "Ag", "Ag", "Ag", "Ag", "Ag", "Ag", "Ag", "Ag"], "positions_angstrom": [[-3.512, 3.102, 13.536], [-5.004, 9.9, 13.604], [0.324, 7.662, 13.573], [-7.104, 7.543, 13.542], [-1.612, 5.38, 13.56], [-3.191, 12.288, 13.543], [-1.064, 12.556, 13.414], [0.482, 5.562, 13.399], [-0.819, 10.475, 13.162], [0.663, 3.455, 13.168], [-4.713, 5.754, 13.31], [2.602, 5.743, 13.315], [-1.256, 1.093, 13.274], [-2.659, 8.081, 13.283], [-1.439, 3.249, 13.42], [-2.928, 10.208, 13.406], [0.751, 9.298, 12.297], [-6.507, 9.218, 12.301], [-1.138, 12.707, 11.261], [0.334, 5.669, 11.255], [-1.598, 3.313, 11.223], [-3.074, 10.355, 11.211], [2.25, 8.051, 11.303], [-4.974, 7.981, 11.325], [4.362, 8.252, 11.144], [-2.857, 8.223, 11.15], [-2.643, 6.1, 10.966], [4.567, 6.128, 10.946], [-0.74, 8.481, 10.92], [0.681, 1.41, 10.914], [1.18, 10.853, 10.893], [2.648, 3.753, 10.912], [0.779, 7.285, 9.929], [-6.449, 7.267, 9.935], [-1.169, 4.911, 9.904], [-2.614, 11.967, 9.904], [-1.609, 1.317, 8.951], [-3.033, 8.392, 8.951], [-4.964, 6.033, 8.95], [2.253, 6.033, 8.95], [-1.102, 10.75, 8.95], [0.323, 3.676, 8.95], [1.012, 10.988, 8.749], [2.437, 3.913, 8.749], [1.205, 8.873, 8.577], [-6.012, 8.873, 8.577], [-2.651, 4.19, 8.512], [-4.076, 11.264, 8.512], [-7.961, 6.535, 8.568], [-0.744, 6.535, 8.568], [-0.984, 2.823, 5.509], [-2.408, 9.898, 5.509], [2.747, 7.588, 7.636], [-4.47, 7.588, 7.636], [-4.964, 4.109, 6.603], [2.252, 4.109, 6.603], [-1.09, 8.774, 6.528], [0.334, 1.699, 6.528], [-3.001, 6.408, 6.634], [4.216, 6.408, 6.634], [-8.105, 6.657, 6.272], [-0.888, 6.657, 6.272], [-2.051, 11.605, 6.443], [-0.627, 4.531, 6.443], [-5.987, 6.898, 6.319], [1.23, 6.898, 6.319], [-2.623, 2.221, 6.433], [-4.047, 9.295, 6.433], [-4.52, 5.732, 5.5], [2.696, 5.732, 5.5], [1.003, 9.068, 6.25], [-6.213, 9.068, 6.25], [-6.19, 19.462, 15.804], [-4.009, 17.594, 15.91], [-1.471, 16.395, 15.741], [-7.771, 21.803, 15.544], [-8.136, 17.062, 15.736], [-6.063, 15.078, 15.504], [-3.449, 14.015, 15.799], [-9.841, 19.298, 15.909], [-4.209, 21.781, 15.838], [-2.052, 19.914, 15.922], [0.47, 18.679, 15.828], [-5.922, 23.995, 15.934], [-6.099, 21.702, 17.899], [-4.071, 19.762, 17.857], [-1.772, 18.109, 17.951], [0.525, 16.54, 17.814], [-7.979, 19.377, 17.933], [-6.041, 17.356, 17.779], [-3.705, 15.776, 17.944], [-1.355, 14.267, 17.777], [-9.876, 17.018, 17.951], [-7.893, 15.067, 17.808], [-5.618, 13.48, 17.885], [-3.323, 11.866, 17.859], [-5.962, 19.641, 19.94], [-3.801, 17.872, 19.94], [-1.641, 16.104, 19.94], [-8.122, 21.41, 19.94], [-7.892, 17.283, 19.94], [-5.732, 15.514, 19.94], [-3.572, 13.745, 19.94], [-10.052, 19.051, 19.94], [-4.031, 21.999, 19.94], [-1.87, 20.23, 19.94], [0.29, 18.462, 19.94], [-6.191, 23.768, 19.94], [-6.076, 21.704, 21.978], [-3.916, 19.936, 21.978], [-1.756, 18.167, 21.978], [0.405, 16.398, 21.978], [-8.007, 19.346, 21.978], [-5.847, 17.578, 21.978], [-3.686, 15.809, 21.978], [-1.526, 14.04, 21.978], [-9.938, 16.988, 21.978], [-7.777, 15.219, 21.978], [-5.617, 13.451, 21.978], [-3.457, 11.682, 21.978]]}, "structure_relaxed_by_DFT": {"cell_angstrom": [[5.792, 7.075, 0.0], [-8.641, 7.075, 0.0], [0.0, 0.0, 27.478]], "elements": ["Ta", "Ta", "Ta", "Ta", "Ta", "Ta", "N", "N", "Ta", "Ta", "Ta", "Ta", "Ta", "Ta", "N", "N", "N", "N", "Ta", "Ta", "Ta", "Ta", "Ta", "Ta", "N", "N", "Ta", "Ta", "Ta", "Ta", "Ta", "Ta", "N", "N", "N", "N", "Ta", "Ta", "Ta", "Ta", "Ta", "Ta", "N", "N", "Ta", "Ta", "Ta", "Ta", "Ta", "Ta", "N", "N", "N", "N", "Ta", "Ta", "Ta", "Ta", "Ta", "Ta", "N", "N", "Ta", "Ta", "Ta", "Ta", "Ta", "Ta", "N", "N", "N", "N", "Ag", "Ag", "Ag", "Ag", "Ag", "Ag", "Ag", "Ag", "Ag", "Ag", "Ag", "Ag", "Ag", "Ag", "Ag", "Ag", "Ag", "Ag", "Ag", "Ag", "Ag", "Ag", "Ag", "Ag", "Ag", "Ag", "Ag", "Ag", "Ag", "Ag", "Ag", "Ag", "Ag", "Ag", "Ag", "Ag", "Ag", "Ag", "Ag", "Ag", "Ag", "Ag", "Ag", "Ag", "Ag", "Ag", "Ag", "Ag"], "positions_angstrom": [[-3.497, 3.112, 13.476], [-5.007, 9.882, 13.576], [0.304, 7.656, 13.542], [-7.13, 7.533, 13.504], [-1.59, 5.362, 13.551], [-3.178, 12.262, 13.519], [-1.05, 12.557, 13.432], [0.484, 5.54, 13.417], [-0.803, 10.481, 13.163], [0.665, 3.455, 13.167], [-4.711, 5.759, 13.243], [2.603, 5.76, 13.203], [-1.251, 1.096, 13.248], [-2.655, 8.091, 13.249], [-1.425, 3.215, 13.436], [-2.902, 10.19, 13.422], [0.75, 9.279, 12.281], [-6.506, 9.205, 12.288], [-1.137, 12.713, 11.248], [0.346, 5.67, 11.24], [-1.59, 3.332, 11.217], [-3.076, 10.361, 11.216], [2.259, 8.05, 11.292], [-4.974, 7.97, 11.314], [4.362, 8.263, 11.138], [-2.861, 8.231, 11.144], [-2.661, 6.092, 10.936], [4.534, 6.117, 10.898], [-0.747, 8.485, 10.915], [0.678, 1.411, 10.912], [1.207, 10.844, 10.883], [2.672, 3.741, 10.902], [0.766, 7.294, 9.927], [-6.463, 7.274, 9.931], [-1.151, 4.936, 9.905], [-2.6, 11.989, 9.901], [-1.609, 1.317, 8.951], [-3.033, 8.392, 8.951], [-4.964, 6.033, 8.95], [2.253, 6.033, 8.95], [-1.102, 10.75, 8.95], [0.323, 3.676, 8.95], [1.012, 10.988, 8.749], [2.437, 3.913, 8.749], [1.205, 8.873, 8.577], [-6.012, 8.873, 8.577], [-2.651, 4.19, 8.512], [-4.076, 11.264, 8.512], [-7.961, 6.535, 8.568], [-0.744, 6.535, 8.568], [-0.984, 2.823, 5.509], [-2.408, 9.898, 5.509], [2.747, 7.588, 7.636], [-4.47, 7.588, 7.636], [-4.964, 4.109, 6.603], [2.252, 4.109, 6.603], [-1.09, 8.774, 6.528], [0.334, 1.699, 6.528], [-3.001, 6.408, 6.634], [4.216, 6.408, 6.634], [-8.105, 6.657, 6.272], [-0.888, 6.657, 6.272], [-2.051, 11.605, 6.443], [-0.627, 4.531, 6.443], [-5.987, 6.898, 6.319], [1.23, 6.898, 6.319], [-2.623, 2.221, 6.433], [-4.047, 9.295, 6.433], [-4.52, 5.732, 5.5], [2.696, 5.732, 5.5], [1.003, 9.068, 6.25], [-6.213, 9.068, 6.25], [-6.195, 19.439, 15.73], [-3.926, 17.679, 15.879], [-1.454, 16.377, 15.675], [-7.762, 21.77, 15.468], [-8.118, 17.018, 15.659], [-6.028, 15.068, 15.432], [-3.436, 13.98, 15.738], [-9.895, 19.186, 15.872], [-4.23, 21.755, 15.794], [-2.018, 19.956, 15.874], [0.478, 18.707, 15.752], [-5.963, 23.96, 15.885], [-6.121, 21.673, 17.815], [-4.032, 19.794, 17.81], [-1.747, 18.109, 17.854], [0.513, 16.501, 17.75], [-7.982, 19.343, 17.833], [-5.999, 17.36, 17.697], [-3.688, 15.768, 17.835], [-1.35, 14.222, 17.688], [-9.878, 16.983, 17.851], [-7.855, 15.083, 17.751], [-5.606, 13.482, 17.805], [-3.355, 11.811, 17.806], [-5.955, 19.625, 19.815], [-3.795, 17.856, 19.815], [-1.635, 16.088, 19.815], [-8.116, 21.394, 19.815], [-7.886, 17.267, 19.815], [-5.726, 15.498, 19.815], [-3.566, 13.729, 19.815], [-10.046, 19.035, 19.815], [-4.024, 21.983, 19.815], [-1.864, 20.214, 19.815], [0.296, 18.446, 19.815], [-6.185, 23.752, 19.815], [-6.07, 21.688, 21.853], [-3.91, 19.92, 21.853], [-1.75, 18.151, 21.853], [0.411, 16.382, 21.853], [-8.001, 19.33, 21.853], [-5.84, 17.562, 21.853], [-3.68, 15.793, 21.853], [-1.52, 14.024, 21.853], [-9.932, 16.972, 21.853], [-7.771, 15.203, 21.853], [-5.611, 13.435, 21.853], [-3.451, 11.666, 21.853]]}, "work_of_adhesion_is_capped": "The calculated work to part is larger than the metal's own work of cohesion, so the work of adhesion is the latter. The work to part is the interface's, and a margin of under about 0.1 J/m² doesn't settle which would break first.", "run_times": ["search of a film's placings with PET-MAD (120 atoms): 65 s on 16 vCPUs (AMD EPYC).", "r²SCAN+rVV10 relaxation of a slab, 5 runs (48 to 120 atoms): 64 to 722 s each on 16 vCPUs (AMD EPYC, Intel Xeon)."]}